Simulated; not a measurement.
{"formula": "K2Y4Cu4Se9", "space_group": "C2/m", "property": "surface energy and band edges", "of": {"face": "(0 0 1)", "terminations": ["Se, with Y at 0.40 Å, Se at 0.83 Å and Cu at 1.56 Å beneath it as cut", "KCu, with Se at 0.12 Å beneath it as cut"]}, "method": {"name": "r²SCAN on a slab, with HSE06 for the band edges that are marked so", "program": "dft", "known_error": "In our tests on ten faces, ionisation energies were on average 0.4 eV off in HSE06 and 0.8 in r²SCAN, and up to 1.1 and 1.7 too low (MgO), and seven faces' affinities 0.3 and 0.4 eV off on average, and up to 0.9 and 1.2; the surface energy is untested."}, "notes": ["The cut breaks 10.3 K–Se (3.27 to 3.49 Å), 3.4 Cu–Se (2.61 Å) and 3.4 Y–Se (2.81 Å) bonds per nm², besides 6.8 Y–Cu (3.36 Å) contacts, for the two new faces together.", "The slab's two sides differ, so its energy and stress are their means, and any pair of numbers is in the order of the terminations.", "The slab is bare and stoichiometric. A learned potential (PET-OMat) chose its cut and starting positions, from which r²SCAN relaxed it, with its middle held. A reconstruction may have been missed.", "The remaining notes are on the crystal's structure and ground state.", "r²SCAN puts Cu's and Ag's filled d levels too high, so such a compound's gap is typically 0.6 to 1.1 eV too narrow, and can close."], "values": {"mean_surface_energy_J_per_m2": 0.41, "ionisation_energy_eV": [4.52, 4.23], "electron_affinity_eV": [3.56, 3.27], "ionisation_energy_hse06_eV": [5.01, 4.76], "electron_affinity_hse06_eV": [3.43, 3.17], "mean_tensile_surface_stress_averaged_over_directions_N_per_m": 0.0, "outer_atoms_move_out_from_slab_middle_A": [{"Se": -0.1}, {"Cu": -0.34, "K": -0.33}]}, "structure": {"cell": {"a": 14.247, "b": 4.1, "c": 16.479, "beta": 109.28}, "sites": [["K", "4i", 0.0321, 0, 0.7679], ["Y", "4i", 0.2333, 0, 0.6041], ["Y", "4i", 0.3449, 0, 0.9445], ["Cu", "4i", 0.2405, 0, 0.2285], ["Cu", "4i", 0.4274, 0, 0.5295], ["Se", "2a", 0, 0, 0], ["Se", "4i", 0.1348, 0, 0.4238], ["Se", "4i", 0.3018, 0, 0.105], ["Se", "4i", 0.3548, 0, 0.7777], ["Se", "4i", 0.392, 0, 0.3704]], "relaxed_in": "r²SCAN", "starting_structure": "a calculated one from the Materials Project", "slab": {"atoms": 38, "thickness_A": 31.1, "surface_cell": {"a": 4.1, "b": 7.41, "gamma": 106.1}}}, "ground_state": {"method": "r²SCAN", "program": "dft", "energy_above_hull_meV_per_atom": 6, "magnetic_order": "none"}, "notes_on_the_results": {"notes": ["Another cut of this face gives 0.45 J/m², as the mean of its two sides.", "Another cut of this face gives 0.48 J/m²."]}, "run_times": {"this_property": ["The learned potential PET-OMat, first guess at the structure, which DFT may not use (19 atoms): 9 s on 4 vCPUs (Intel Xeon).", "The learned potential PET-OMat, screening and relaxations of candidate slabs, 3 runs (at most 128 atoms): from 60 s (1 face) to 11 min (16 faces) on 16 vCPUs, summing to 14 min.", "r²SCAN relaxation in a fixed cell, 2 runs (cell with vacuum): 90 s (38 atoms, 12 k-points, 6 steps) and 1.7 min (76 atoms, 6 k-points, 5 steps) on 16 vCPUs.", "r²SCAN single point, 5 runs: from 44 s (19 atoms, 70 k-points) to 5.6 min (76 atoms, 8 k-points, cell with vacuum) on 4 vCPUs, summing to 11 min.", "r²SCAN relaxation in a fixed cell, 8 runs (cell with vacuum): from 18 s (19 atoms, 18 k-points, 5 steps) to 2.1 min (114 atoms, 6 k-points, 5 steps) on 16 vCPUs, summing to 6.5 min.", "r²SCAN single point, 9 runs (cell with vacuum): from 16 s (38 atoms, 8 k-points) to 1.9 min (38 atoms, 28 k-points) on 16 vCPUs, summing to 9.1 min.", "r²SCAN single point, 6 runs (19 atoms, cell with vacuum): from 26 s (16 k-points) to 77 s (28 k-points) on 4 vCPUs (Intel Xeon), summing to 5.3 min.", "r²SCAN single point with band energies, 5 runs (cell with vacuum): from 77 s (38 atoms, 28 k-points, bands at 32 k-points) to 11 min (114 atoms, 8 k-points, bands at 17 k-points) on 16 vCPUs, summing to 20 min.", "r²SCAN single point with band energies, 2 runs (19 atoms, bands at 1 k-point): 58 s (40 k-points) and 66 s (54 k-points) on 4 vCPUs (Intel Xeon).", "HSE06 single point (19 atoms, 40 k-points): 22 s on 32 vCPUs (AMD EPYC).", "HSE06 single point, 5 runs (cell with vacuum): from 51 s (19 atoms, 16 k-points) to 3.6 min (38 atoms, 8 k-points) on 16 vCPUs (AMD EPYC), summing to 8.7 min.", "Together these used 18 vCPU-hours.", "These runs were for 5 cuts of its faces together."]}}